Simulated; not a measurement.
{"series": "Crystals in I4/mmm with 2 Si, 1 Sr and 2 X in the primitive cell: Hall coefficients", "what_changes": "the element X, and at times its site or the structure's type", "about": "These values are gathered from the members' own records, and the series may have further members that aren't given here. A pair of members is compared in the methods that have both. The methods disagree on it if two put it in opposite orders, each by more than any stated margin, and it's otherwise too close to tell if one is within that margin. Signs are counted likewise. A percentage is null where the mean size is within the margin. Agreement between methods doesn't show that they're right.", "quantities": [{"quantity": "the mean weak-field Hall coefficient at 295 K, for equal mean free paths, in 1e-10 m³/C", "methods_and_checks": ["Plane-wave PAW DFT, on perfect crystals at zero pressure, some of which may really be disordered, or stable only at another pressure or temperature. The main method is r²SCAN. Every method takes the main one's 0 K lattice. The transport is semiclassical, and the scattering isn't calculated: all states are assumed to have equal paths. The mean is a third of the Hall tensor's trace, and is negative for electrons. Our Hall coefficients missed their lab check, which was fixed beforehand for equal paths. In 15 nonmagnetic compounds at room temperature, two of them silicides and none an aluminide, the main method's differed from the measured ones by a median 59%, with one sign wrong, and 5 of 14 elements' signs were wrong too. For equal times the compounds' differed by 57%, with no sign wrong. With the phonons' own scattering they differed by 39%, with no sign wrong, in the 14 that gave a value. Most of the measurements are of films or were read off figures, and three doubtful ones were left out. Other studies of three of our worst misses, which we looked for only afterwards, differ from those used by up to tenfold and lie nearer to ours, so these figures may overstate our errors up to twofold."], "members": [{"member": "SrCo2Si2 (I4/mmm)", "note": "In HSE06 the program warned of a possible lower state, with a gap or unpaired spins, though true metals can get that warning too. None was searched for. The mean Hall coefficient's sign depends on the scattering: r²SCAN's for equal paths is the opposite of that for equal times, and so may be wrong. In r²SCAN its bands' parts of the mean Hall coefficient for equal paths nearly cancel, so unequal scattering could change even its sign.", "r²SCAN": -0.584, "PBEsol": -0.481, "LAK": 0.835, "HSE06": 1.11, "r²SCAN with spin–orbit coupling": -0.543}, {"member": "SrCu2Si2 (I4/mmm)", "note": "In HSE06 the program warned of a possible lower state, with a gap or unpaired spins, though true metals can get that warning too. None was searched for. In r²SCAN its bands' parts of the mean Hall coefficient for equal paths nearly cancel, so unequal scattering could change even its sign.", "r²SCAN": 0.336, "PBEsol": 0.355, "LAK": 0.338, "HSE06": 0.313, "r²SCAN with spin–orbit coupling": 0.339}, {"member": "SrPd2Si2 (I4/mmm)", "note": "In HSE06 the program warned of a possible lower state, with a gap or unpaired spins, though true metals can get that warning too. None was searched for. For a field along at least one axis, the Hall coefficient's sign depends on the scattering. In r²SCAN its bands' parts of the mean Hall coefficient for equal paths nearly cancel, so unequal scattering could change even its sign.", "r²SCAN": 0.383, "PBEsol": 0.36, "LAK": 0.38, "HSE06": 0.372, "r²SCAN with spin–orbit coupling": 0.372}, {"member": "SrAg2Si2 (I4/mmm)", "note": "In HSE06 the program warned of a possible lower state, with a gap or unpaired spins, though true metals can get that warning too. None was searched for. For a field along at least one axis, the Hall coefficient's sign depends on the scattering. In r²SCAN its bands' parts of the mean Hall coefficient for equal paths nearly cancel, so unequal scattering could change even its sign.", "r²SCAN": -0.44, "PBEsol": -0.504, "LAK": -0.368, "HSE06": -0.454, "r²SCAN with spin–orbit coupling": -0.441}, {"member": "SrAu2Si2 (I4/mmm)", "note": "In HSE06 the program warned of a possible lower state, with a gap or unpaired spins, though true metals can get that warning too. None was searched for. In r²SCAN its bands' parts of the mean Hall coefficient for equal paths nearly cancel, so unequal scattering could change even its sign.", "r²SCAN": -0.162, "PBEsol": -0.103, "LAK": -0.182, "HSE06": 0.105, "r²SCAN with spin–orbit coupling": -0.171}], "agreement": {"margin": 0.05, "all methods": {"on_each_member's_sign": {"agree": 3, "disagree": 2}, "on_each_pair's_order": {"agree": 5, "disagree": 4, "too_close_to_tell": 1}}, "PBEsol against r²SCAN": {"on_each_member's_sign": {"agree": 5, "disagree": 0}, "on_each_pair's_order": {"agree": 8, "disagree": 0, "too_close_to_tell": 2}, "mean_difference": 0.0188, "mean_absolute_difference_as_percent_of_the_mean_size": 14.1, "mean_absolute_difference_in_changes_between_members_as_percent_of_their_mean_size": 15.4}, "LAK against r²SCAN": {"on_each_member's_sign": {"agree": 4, "disagree": 1}, "on_each_pair's_order": {"agree": 5, "disagree": 4, "too_close_to_tell": 1}, "mean_difference": 0.294, "mean_absolute_difference_as_percent_of_the_mean_size": 79.6, "mean_absolute_difference_in_changes_between_members_as_percent_of_their_mean_size": 109.0}, "HSE06 against r²SCAN": {"on_each_member's_sign": {"agree": 3, "disagree": 2}, "on_each_pair's_order": {"agree": 5, "disagree": 4, "too_close_to_tell": 1}, "mean_difference": 0.383, "mean_absolute_difference_as_percent_of_the_mean_size": 105.5, "mean_absolute_difference_in_changes_between_members_as_percent_of_their_mean_size": 137.1}, "r²SCAN with spin–orbit coupling against r²SCAN": {"on_each_member's_sign": {"agree": 5, "disagree": 0}, "on_each_pair's_order": {"agree": 9, "disagree": 0, "too_close_to_tell": 1}, "mean_difference": 0.0046, "mean_absolute_difference_as_percent_of_the_mean_size": 3.4, "mean_absolute_difference_in_changes_between_members_as_percent_of_their_mean_size": 4.3}}}, {"quantity": "the mean weak-field Hall coefficient at 295 K, for equal relaxation times, in 1e-10 m³/C", "methods_and_checks": ["Plane-wave PAW DFT, on perfect crystals at zero pressure, some of which may really be disordered, or stable only at another pressure or temperature. The main method is r²SCAN. Every method takes the main one's 0 K lattice. The transport is semiclassical, and the scattering isn't calculated: all states are assumed to have equal times. The mean is a third of the Hall tensor's trace, and is negative for electrons. Our Hall coefficients missed their lab check, which was fixed beforehand for equal paths. In 15 nonmagnetic compounds at room temperature, two of them silicides and none an aluminide, the main method's differed from the measured ones by a median 59%, with one sign wrong, and 5 of 14 elements' signs were wrong too. For equal times the compounds' differed by 57%, with no sign wrong. With the phonons' own scattering they differed by 39%, with no sign wrong, in the 14 that gave a value. Most of the measurements are of films or were read off figures, and three doubtful ones were left out. Other studies of three of our worst misses, which we looked for only afterwards, differ from those used by up to tenfold and lie nearer to ours, so these figures may overstate our errors up to twofold."], "members": [{"member": "SrCo2Si2 (I4/mmm)", "note": "In HSE06 the program warned of a possible lower state, with a gap or unpaired spins, though true metals can get that warning too. None was searched for. The mean Hall coefficient's sign depends on the scattering: r²SCAN's for equal paths is the opposite of that for equal times, and so may be wrong. In r²SCAN its bands' parts of the mean Hall coefficient for equal paths nearly cancel, so unequal scattering could change even its sign.", "r²SCAN": 1.91, "PBEsol": 1.98, "LAK": 2.68, "HSE06": 3.07, "r²SCAN with spin–orbit coupling": 1.97}, {"member": "SrCu2Si2 (I4/mmm)", "note": "In HSE06 the program warned of a possible lower state, with a gap or unpaired spins, though true metals can get that warning too. None was searched for. In r²SCAN its bands' parts of the mean Hall coefficient for equal paths nearly cancel, so unequal scattering could change even its sign.", "r²SCAN": 0.462, "PBEsol": 0.535, "LAK": 0.409, "HSE06": 0.354, "r²SCAN with spin–orbit coupling": 0.47}, {"member": "SrPd2Si2 (I4/mmm)", "note": "In HSE06 the program warned of a possible lower state, with a gap or unpaired spins, though true metals can get that warning too. None was searched for. For a field along at least one axis, the Hall coefficient's sign depends on the scattering. In r²SCAN its bands' parts of the mean Hall coefficient for equal paths nearly cancel, so unequal scattering could change even its sign.", "r²SCAN": 0.578, "PBEsol": 0.583, "LAK": 0.539, "HSE06": 0.54, "r²SCAN with spin–orbit coupling": 0.567}, {"member": "SrAg2Si2 (I4/mmm)", "note": "In HSE06 the program warned of a possible lower state, with a gap or unpaired spins, though true metals can get that warning too. None was searched for. For a field along at least one axis, the Hall coefficient's sign depends on the scattering. In r²SCAN its bands' parts of the mean Hall coefficient for equal paths nearly cancel, so unequal scattering could change even its sign.", "r²SCAN": -0.712, "PBEsol": -0.698, "LAK": -0.681, "HSE06": -0.769, "r²SCAN with spin–orbit coupling": -0.7}, {"member": "SrAu2Si2 (I4/mmm)", "note": "In HSE06 the program warned of a possible lower state, with a gap or unpaired spins, though true metals can get that warning too. None was searched for. In r²SCAN its bands' parts of the mean Hall coefficient for equal paths nearly cancel, so unequal scattering could change even its sign.", "r²SCAN": 0.023, "PBEsol": 0.099, "LAK": -0.075, "HSE06": 0.015, "r²SCAN with spin–orbit coupling": 0.235}], "agreement": {"margin": 0.05, "all methods": {"on_each_member's_sign": {"agree": 4, "disagree": 1}, "on_each_pair's_order": {"agree": 9, "disagree": 0, "too_close_to_tell": 1}}, "PBEsol against r²SCAN": {"on_each_member's_sign": {"agree": 4, "disagree": 0, "too_close_to_tell": 1}, "on_each_pair's_order": {"agree": 9, "disagree": 0, "too_close_to_tell": 1}, "mean_difference": 0.0476, "mean_absolute_difference_as_percent_of_the_mean_size": 6.5, "mean_absolute_difference_in_changes_between_members_as_percent_of_their_mean_size": 3.5}, "LAK against r²SCAN": {"on_each_member's_sign": {"agree": 4, "disagree": 0, "too_close_to_tell": 1}, "on_each_pair's_order": {"agree": 10, "disagree": 0}, "mean_difference": 0.122, "mean_absolute_difference_as_percent_of_the_mean_size": 26.9, "mean_absolute_difference_in_changes_between_members_as_percent_of_their_mean_size": 31.4}, "HSE06 against r²SCAN": {"on_each_member's_sign": {"agree": 4, "disagree": 0, "too_close_to_tell": 1}, "on_each_pair's_order": {"agree": 10, "disagree": 0}, "mean_difference": 0.19, "mean_absolute_difference_as_percent_of_the_mean_size": 37.2, "mean_absolute_difference_in_changes_between_members_as_percent_of_their_mean_size": 44.6}, "r²SCAN with spin–orbit coupling against r²SCAN": {"on_each_member's_sign": {"agree": 4, "disagree": 0, "too_close_to_tell": 1}, "on_each_pair's_order": {"agree": 10, "disagree": 0}, "mean_difference": 0.0562, "mean_absolute_difference_as_percent_of_the_mean_size": 8.2, "mean_absolute_difference_in_changes_between_members_as_percent_of_their_mean_size": 8.6}}}, {"quantity": "the transverse magnetoresistance at 295 K, in 10 T and for a path of 10 nm, in %", "methods_and_checks": ["Plane-wave PAW DFT, on perfect crystals at zero pressure, some of which may really be disordered, or stable only at another pressure or temperature. The main method is r²SCAN. Every method takes the main one's 0 K lattice. The transport is semiclassical, and the scattering isn't calculated: all states are assumed to have equal paths. It's a mean over three axes at right angles, and has no lab check."], "members": [{"member": "SrCo2Si2 (I4/mmm)", "note": "In HSE06 the program warned of a possible lower state, with a gap or unpaired spins, though true metals can get that warning too. None was searched for.", "r²SCAN": 0.51, "PBEsol": 0.6, "LAK": 0.29, "HSE06": 0.21, "r²SCAN with spin–orbit coupling": 0.46}, {"member": "SrCu2Si2 (I4/mmm)", "note": "In HSE06 the program warned of a possible lower state, with a gap or unpaired spins, though true metals can get that warning too. None was searched for.", "r²SCAN": 0.47, "PBEsol": 0.49, "LAK": 0.45, "HSE06": 0.46, "r²SCAN with spin–orbit coupling": 0.46}, {"member": "SrPd2Si2 (I4/mmm)", "note": "In HSE06 the program warned of a possible lower state, with a gap or unpaired spins, though true metals can get that warning too. None was searched for.", "r²SCAN": 1.3, "PBEsol": 1.3, "LAK": 1.2, "HSE06": 1.3, "r²SCAN with spin–orbit coupling": 1.2}, {"member": "SrAg2Si2 (I4/mmm)", "note": "In HSE06 the program warned of a possible lower state, with a gap or unpaired spins, though true metals can get that warning too. None was searched for.", "r²SCAN": 0.44, "PBEsol": 0.47, "LAK": 0.41, "HSE06": 0.43, "r²SCAN with spin–orbit coupling": 0.43}, {"member": "SrAu2Si2 (I4/mmm)", "note": "In HSE06 the program warned of a possible lower state, with a gap or unpaired spins, though true metals can get that warning too. None was searched for.", "r²SCAN": 0.82, "PBEsol": 0.86, "LAK": 0.8, "HSE06": 0.67, "r²SCAN with spin–orbit coupling": 0.69}], "agreement": {"margin": 0.01, "all methods": {"on_each_member's_sign": {"agree": 5, "disagree": 0}, "on_each_pair's_order": {"agree": 8, "disagree": 2}}, "PBEsol against r²SCAN": {"on_each_member's_sign": {"agree": 5, "disagree": 0}, "on_each_pair's_order": {"agree": 10, "disagree": 0}, "mean_difference": 0.036, "mean_absolute_difference_as_percent_of_the_mean_size": 5.1, "mean_absolute_difference_in_changes_between_members_as_percent_of_their_mean_size": 9.7}, "LAK against r²SCAN": {"on_each_member's_sign": {"agree": 5, "disagree": 0}, "on_each_pair's_order": {"agree": 8, "disagree": 2}, "mean_difference": -0.078, "mean_absolute_difference_as_percent_of_the_mean_size": 11.0, "mean_absolute_difference_in_changes_between_members_as_percent_of_their_mean_size": 23.2}, "HSE06 against r²SCAN": {"on_each_member's_sign": {"agree": 5, "disagree": 0}, "on_each_pair's_order": {"agree": 8, "disagree": 2}, "mean_difference": -0.094, "mean_absolute_difference_as_percent_of_the_mean_size": 13.3, "mean_absolute_difference_in_changes_between_members_as_percent_of_their_mean_size": 35.7}, "r²SCAN with spin–orbit coupling against r²SCAN": {"on_each_member's_sign": {"agree": 5, "disagree": 0}, "on_each_pair's_order": {"agree": 9, "disagree": 0, "too_close_to_tell": 1}, "mean_difference": -0.06, "mean_absolute_difference_as_percent_of_the_mean_size": 8.5, "mean_absolute_difference_in_changes_between_members_as_percent_of_their_mean_size": 15.9}}}]}